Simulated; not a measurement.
{"formula": "AlSb", "space_group": "F-43m", "property": "sound speeds, the Debye temperature, and rough estimates of the thermal conductivity", "method": {"name": "Christoffel's equation for sound, starting from the crystal as relaxed in optB86b-vdW", "program": "VASP 6.6.1", "run_in": "optB86b-vdW", "by_quantity": ["Debye temperature, longitudinal speed of sound, transverse speed of sound: optB86b-vdW, from the elastic constants"], "in_general": "The elastic constants, from strained cells in the ground state's own method, give the speeds and the Debye temperature. Cahill's model gives the conductivity of a glass, and Slack's formula a rough one for the crystal, with no scattering calculated and the anharmonicity guessed from Poisson's ratio. In our test on 51 measured crystals, with r²SCAN's elastic constants, Slack's was typically off by a factor of 2.6, either way. The ground state's own program gives the stresses. Our own scripts fit the elastic constants to them, and apply the published formulas."}, "values": {"longitudinal_sound_speed_of_a_polycrystal_in_km/s": 4.69, "shear_sound_speed_of_a_polycrystal_in_km/s": 2.65, "Debye_mean_of_the_sound_speeds_in_km/s": 2.93, "highest_sound_speed_in_any_direction_in_km/s": 4.97, "lowest_sound_speed_in_any_direction_in_km/s": 2.2, "acoustic_impedance_of_a_polycrystal_in_MRayl": 19.6, "Debye_temperature_from_the_elastic_constants_in_K": 282, "least_lattice_thermal_conductivity_at_300_K_by_Cahill's_model_in_W/(m_K)": 0.55, "lattice_thermal_conductivity_at_300_K_by_Slack's_formula_in_W/(m_K)": 13.8}, "structure": {"cell": {"a": 6.188}, "sites": [["Al", "4a", 0, 0, 0], ["Sb", "4c", 0.25, 0.25, 0.25]], "relaxed_in": "optB86b-vdW", "starting_structure": "a measured one from the Crystallography Open Database"}, "notes_on_the_results": {"notes": ["Sound, from the elastic constants by VASP's optB86b-vdW: in a polycrystal 4.69 km/s lengthwise and 2.65 in shear, from a bulk modulus of 52.6 GPa, a shear modulus of 29.3 GPa and a density of 4.17 g/cm³. Its acoustic impedance is 19.6 MRayl.", "The three waves' speeds in km/s are 4.37, 3.00 and 3.00 along a. Over all directions they range from 2.20 to 4.97.", "Debye temperature: 282 K, from a mean speed of 2.93 km/s, which is over the single crystal's directions and weights the slowest waves most.", "Cahill's model gives 0.55 W/(m K) at 300 K for the conductivity that its lattice would have as a glass, which is roughly the least that it could have.", "Slack's formula gives 14 W/(m K) at 300 K, for 2 atoms in the primitive cell and a Grüneisen parameter of 1.58, which is only guessed from Poisson's ratio, 0.27. No scattering of phonons was calculated."]}, "run_times": {"this_calculation": ["The learned potential PET-OMat, finite-difference Hessian to precondition DFT's relaxation, 2 runs (2 atoms): 9 to 10 s each on 4 vCPUs (AMD EPYC).", "VASP, optB86b-vdW relaxation in a fixed cell for the elastic constants, 2 runs (2 atoms, 7×7×7 k-mesh, 2 steps): 20 to 40 s each on 16 vCPUs (AMD EPYC).", "Together these used 17 vCPU-minutes."]}}